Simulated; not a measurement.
{"formula": "Eu3BiHf4O14", "space_group": "R-3m", "property": "relaxed structure and formation energy", "method": {"name": "r²SCAN", "program": "our DFT code", "known_error": "On oxides and halides in our tests, it missed measured formation enthalpies by 0.07 eV per atom and volumes by 1% on average. Its competing phases and elements may have used any of our builds. Put on one zero, their energies agreed within 0.13 meV per atom in nine of ten, but about one magnetic run in fifty ended in another state."}, "notes": ["A learned potential took the relaxation's first steps, and DFT finished it. No distortion of lower symmetry was looked for, except any that an order of spins or orbitals brings, so the crystal may be unstable against one.", "The values with spin–orbit coupling rest on a further run, with no atom moved and the spins started along c. All the others leave it out. In our tests on six compounds, our DFT code and VASP differed by 0.01 eV per atom on average in the coupling's effect on the formation energy.", "The hull is built from a list of measured and predicted phases of these elements, in the same method. Most of those were relaxed by a learned potential and then loosely by DFT, which in a few left the potential's cell as it was.", "In our tests the cohesive energies of 22 transition metals missed by 0.4 eV per atom on average, and a compound carries its elements' errors in proportion.", "Without spin–orbit coupling, which lowers free atoms of Tl, Pb, Bi and Po, the cohesive energy is too high.", "A label such as Hf1 counts that element's sites, in the structure's order.", "Our list of phases has no other structure of this formula, so none was compared.", "r²SCAN puts Eu's filled 4f levels too high, which narrows the gap of a compound of divalent Eu or closes it, and its volume can be 5% too small. It also binds trivalent Eu too weakly, by about 0.6 eV for each Eu atom beyond its usual error, in our test against measurement.", "Beside the open 4f shell of trivalent Ce, Eu or Yb, the gap in r²SCAN usually opens at the 4f levels, and was 4 to 8 times too narrow in our tests on five oxides.", "r²SCAN can choose the wrong magnetic order, or give one to a crystal that really has none."], "caution": "Some of these results are doubtful; see the notes after them.", "values": {"formation_energy_eV_per_atom": -3.319, "energy_above_hull_meV_per_atom": 13, "cohesive_energy_eV_per_atom": 6.68, "band_gap_eV": 0.46, "gap_is_direct": true, "least_direct_gap_eV": 0.46, "density_g_per_cm3": 8.95, "volume_Å3_per_atom": 13.52, "magnetic_order": "ferromagnetic", "kind_of_order_is_decided_in_this_method": false, "net_moment_μB_per_formula_unit": 18.0, "formation_energy_with_spin_orbit_eV_per_atom": -3.302, "band_gap_with_spin_orbit_eV": 0.43, "dimensions_of_bonding": 3, "is_polar": false, "nearest_neighbours_Å": {"Hf–O": 2.07, "Eu–O": 2.29, "Bi–O": 2.32}, "neighbours": {"Eu": "8 O (2 at 2.29, 2 at 2.56 and 4 at 2.57 Å, the nearest two 180° apart)", "Bi": "8 O (2 at 2.32 and 6 at 2.58 Å)", "Hf1 and Hf2": "6 O at 2.07 to 2.08 Å [HfO₆ octahedron, angles 82 to 98°]", "O1": "3 Eu at 2.29 Å and 1 Bi at 2.32 Å", "O2": "2 Hf at 2.07 Å (130° apart), 1 Eu at 2.56 Å and 1 Bi at 2.58 Å", "O3": "2 Hf at 2.07 and 2.08 Å (129° apart) and 2 Eu at 2.57 Å"}, "shortest_distances_of_other_pairs_Å": {"Eu–Bi": 3.74, "Eu–Hf": 3.74, "Hf–Hf": 3.74, "Eu–Eu": 3.75, "Bi–Hf": 3.75}, "lowest_mixture_of_other_formulas": [{"formula": "Eu2Hf2O7", "space_group": "Fd-3m", "share_of_atoms": 0.75, "formation_energy_eV_per_atom": -3.558, "structure_is_from": "the Materials Project"}, {"formula": "HfO2", "space_group": "P2_1/c", "share_of_atoms": 0.136, "formation_energy_eV_per_atom": -3.802, "structure_is_from": "the Materials Project"}, {"formula": "Bi2O3", "space_group": "P2_1/c", "share_of_atoms": 0.114, "formation_energy_eV_per_atom": -1.284, "structure_is_from": "the Materials Project"}], "energy_above_that_mixture_meV_per_atom": 13}, "structure": {"cell": {"a": 7.504, "c": 18.299}, "sites": [["Eu", "9d", 0.5, 0, 0.5], ["Bi", "3a", 0, 0, 0], ["Hf", "3b", 0, 0, 0.5], ["Hf", "9e", 0.5, 0, 0], ["O", "6c", 0, 0, 0.1269], ["O", "18h", 0.1386, 0.8614, 0.6948], ["O", "18h", 0.1397, 0.8603, 0.445]], "relaxed_in": "r²SCAN", "before_relaxation": {"source": "a guess, made by putting other elements into another crystal's structure, and relaxing or resizing it with learned potentials", "space_group": "R-3m", "cell": {"a": 7.482, "c": 18.269}, "sites": [["Eu", "9d", 0.5, 0, 0.5], ["Bi", "3a", 0, 0, 0], ["Hf", "3b", 0, 0, 0.5], ["Hf", "9e", 0.5, 0, 0], ["O", "6c", 0, 0, 0.1267], ["O", "18h", 0.1384, 0.8616, 0.6946], ["O", "18h", 0.1392, 0.8608, 0.4447]]}}, "notes_on_the_results": {"notes": ["Through its 8 O, Eu shares edges with 4 Eu, 2 Bi and 6 Hf. Through its 8 O, Bi shares edges with 6 Eu and 6 Hf. Through its 6 O, Hf1 shares edges with 6 Eu, and corners with 6 Hf (Hf–O–Hf 129°). Through its 6 O, Hf2 shares edges with 4 Eu and 2 Bi, and corners with 6 Hf (Hf–O–Hf 129 to 130°).", "The formation energy is relative to distorted bcc Eu (antiferromagnetic in r²SCAN), rhombohedral Bi, hcp Hf and O₂ molecules.", "The relaxed crystal is itself among the listed phases, one built by analogy with a form of Y₃BiSn₄O₁₄.", "Its Eu has a moment of about 6 μB, which marks it as trivalent, or nearly so. The real trivalent ion has no moment in its ground state, since its orbital moment, which is left out here, cancels its spin. r²SCAN also puts its one empty majority-spin 4f level at or just above the Fermi level, which closes any real gap or makes it far too narrow.", "The magnetic order is undecided, since the lowest states are too close to rank with confidence.", "The gap depends on the order: in r²SCAN and on the same k-points, another state, with opposed spins and no net moment, has a gap that is 0.09 eV wider.", "The band gap is direct, at Γ. Both edges of the gap belong to the majority spin.", "Spin–orbit coupling changes the gap by at most a third, and on average narrows the direct gaps by under a third of the least one, so the bands are taken not to be inverted by it."]}, "run_times": {"relaxation_and_ground_state": ["The learned potential PET-OMat, first guess at the structure, which DFT may not use (22 atoms): 11 s on 4 vCPUs (AMD EPYC).", "Our DFT code, r²SCAN single point, 3 runs (22 atoms, spin-polarised): from 33 s (3×3×3 k-mesh) to 44 s (4×4×4 k-mesh, light settings) on 4 vCPUs (Intel Xeon), summing to 1.9 min.", "Our DFT code, r²SCAN single point, 8 runs (spin-polarised): from 17 s (44 atoms, 25 k-points, light settings) to 45 s (44 atoms, 32 k-points, light settings) on 16 vCPUs (Intel Xeon), summing to 3.7 min.", "Our DFT code, r²SCAN relaxation (22 atoms, 4×4×4 k-mesh, spin-polarised, 5 steps): 30 s on 16 vCPUs (Intel Xeon).", "Our DFT code, r²SCAN single point with band energies, 3 runs (22 atoms, spin-polarised): from 13 s (50 k-points, bands at 11 k-points) to 35 s (128 k-points, bands at 60 k-points) on 16 vCPUs (Intel Xeon), summing to 74 s.", "Our DFT code, r²SCAN+SOC single point with band energies, 2 runs (22 atoms, 50 k-points): 28 s (with a search for the band edges over many further k-points) and 53 s (bands at 11 k-points) on 16 vCPUs.", "Together these used 2.0 vCPU-hours."]}}